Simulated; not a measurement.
{"formula": "Rb2GdTmS4", "space_group": "P-3m1", "property": "refractive index and optical absorption", "method": {"name": "r²SCAN+rVV10 by independent particles, moved to HSE06's gap, without excitons, local fields, phonons or spin–orbit coupling", "program": "our DFT code", "known_error": "We have no test on magnets or with 4f electrons held in the core, and in our tests on 54 other crystals with direct gaps over 1.2 eV, it missed the refractive index measured below the gap by 3% on average."}, "notes": ["Spin–orbit coupling, which is left out, may lower the onsets.", "The onsets share the error of HSE06's gap. In our tests on six semiconductors with 4f electrons in the core, HSE06's gap was narrower than the measured one, mostly an edge of absorption, by 0.35 eV on average and by up to 0.6.", "The remaining notes are on the crystal's structure and ground state.", "Tm is calculated as trivalent, with its 4f electrons held in the core, so their moment and levels are left out. Its PAW file is pslibrary's, regenerated with an added f projector that was set by agreement with VASP.", "Tm's empty 4f level may really lie below the conduction band, and narrow the gap.", "The gap in r²SCAN+rVV10 is usually too narrow, unless a real 4f level lies inside it.", "r²SCAN+rVV10 can choose the wrong magnetic order, or give one to a crystal that really has none."], "caution": "Some of these results are doubtful; see the notes after them.", "structure": {"cell": {"a": 4.029, "c": 15.231}, "sites": [["Rb", "2d", "1/3", "2/3", 0.2524], ["Gd", "1a", 0, 0, 0], ["Tm", "1b", 0, 0, 0.5], ["S", "2d", "1/3", "2/3", 0.5941], ["S", "2d", "1/3", "2/3", 0.9007]], "relaxed_in": "r²SCAN+rVV10", "starting_structure": "a calculated one from the Open Quantum Materials Database"}, "values": {"refractive_index_at_long_wavelengths": 2.16, "electronic_permittivity": 4.68, "refractive_index_at_589_nm": 2.26, "refractive_index_at_589_nm_by_polarisation": {"across c": 2.3, "along c": 2.19}, "birefringence_at_long_wavelengths": 0.085, "birefringence_at_589_nm": 0.108, "abbe_number": 15, "onset_of_direct_absorption_at_1_per_μm_eV": 3.68, "onset_above_band_gap_eV": 0.43, "onset_of_direct_absorption_at_10_per_μm_eV": 3.9, "direct_absorption_at_589_nm_per_μm": 0, "efficiency_of_an_ideal_solar_cell_0.5_μm_thick_by_direct_absorption_percent": 1.1}, "ground_state": {"method": "r²SCAN+rVV10", "program": "our DFT code", "energy_above_hull_meV_per_atom": 3, "magnetic_order_without_the_4f_moments_of_Tm": "antiferromagnetic"}, "notes_on_the_results": {"notes": ["Every transition is moved up by 0.59 eV, which makes the least direct gap 3.25 eV, as in HSE06. That is also its band gap.", "The transition across r²SCAN+rVV10's least direct gap is weak: its Kane energy 2|p|²/m is 0.19 eV, as a mean over polarisations (0.28 across c and 0.01 along c). That is summed over the 4 transitions within about 0.03 eV of the lowest. The first transition at that point whose mean Kane energy is 1 eV or more lies 0.55 eV higher.", "Direct absorption that is under 1 per μm, but can still matter in a thick piece, begins at the least direct gap of 3.25 eV.", "Some polarisation reaches 1 per μm at 3.37 eV, and at 3.82 eV all of them do, a spread of 0.45 eV. By axis, it is first reached at 3.63 eV across c and 3.81 eV along c.", "Up to 10 eV, the mean ε₂, smoothed by 0.1 eV, has peaks of 6.4 at 4.7 eV and 7.2 at 7.3 eV.", "In a magnet one shift for all transitions is crude, and those within an ion's own shell, which colour many such crystals, are missing. The 4f electrons of Tm are held in the core, so every transition from or to them is missing, and the real crystal can absorb light below these onsets. r²SCAN+rVV10 misplaces the f levels of Gd, so the transitions from or to them are unreliable.", "The order of its spins splits polarisations that the given structure makes alike, so the spread of the onsets is unsure, and the birefringence may owe something to that order."]}, "run_times": {"this_property": ["Our DFT code, HSE06 single point with band energies (16 atoms, 18 k-points, bands at 5 k-points, spin-polarised): 6.0 min on 16 vCPUs (Intel Xeon).", "Our DFT code, r²SCAN+rVV10 single point with independent-particle optics (16 atoms, 150 k-points, 182 bands, k·p interpolation between the k-points, spin-polarised): 3.5 min on 16 vCPUs (Intel Xeon).", "Our DFT code, r²SCAN+rVV10 single point with independent-particle optics (16 atoms, 150 k-points, 1 k-point for the optics, 68 empty bands, spin-polarised): 60 s on 16 vCPUs (Intel Xeon).", "Together these used 2.8 vCPU-hours."]}}